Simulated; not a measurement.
{"series": "F on the dangling bonds in a stack of HfO₂ on Ge(001)", "what_changes": "the site", "about": "These values are gathered from the members' own records, and the series may have further members that aren't given here. A pair of members is compared in the methods that have both. The methods disagree on it if two put it in opposite orders, each by more than any stated margin, and it's otherwise too close to tell if one is within that margin. Signs are counted likewise. A percentage is null where the mean size is within the margin. Agreement between methods doesn't show that they're right.", "quantities": [{"quantity": "the binding energy against the free atoms or radicals, in eV, with the Fermi level at mid-gap in Ge", "methods_and_checks": ["Plane-wave PAW DFT, with waves that fade out about a cutoff of 510 eV and end at 561, the one k-point (¼, ¼, ¼) and 0.01 eV of Gaussian smearing. The meta-GGA r²SCAN and the screened hybrid HSE06 each relaxed all the atoms, at a fixed lattice. The learned potential PET-MAD proposed the forms. Each defect is in its lowest held charge, and a group such as OH is whole unless a note says otherwise. A layer's band edges are calculated apart, in the same functional on a k-mesh, and lined up by the potential at its inner atoms. They are the bulk material's, and lack a thin layer's confinement, though a monolayer's are those of the lone sheet. A crystal's have r²SCAN's shift from spin–orbit coupling, which nothing else has, and a glass's lie in the tails of its bands. Against 10 measured activation energies of H₂'s reaction with dangling bonds and of the H's loss, with zero-point terms, HSE06 was 0.35 eV off on average (16% of their size). That missed our marks, but beat predicting no change between like cases. The others' mean misses were: HISS 0.36 eV (17%), r²SCAN 0.39 eV (18%). At the Si and Ge of a channel, its barriers counted from H₂ in the gas were on average 0.33 eV too low (21%), and its energies to free an H atom 0.48 eV too high (18%). Some of the measured barriers count from H₂ dissolved in the oxide, which could move that first error by 0.1 eV (6%) either way. Those are all in Si, SiGe, SiC or SiO₂, and no other material's, passivant's or step's energy was checked. r²SCAN's anharmonic X–H stretches were on average 2.6% from 12 measured ones, some of them on free surfaces. That failed our check, as it did no better between like cases than predicting no change. Against 10 measured levels of dangling bonds at Si and SiC under SiO₂, HSE06 was 0.58 eV off on average (28% of the gap). That failed our check, as it did no better between like cases than predicting no change. On Si its +1/0 levels were on average 0.31 eV too low (28%), and its 0/−1 levels 0.13 eV too high (12%). On SiC those of a C adatom over a second-layer C, which may not be the measured centre, were 2.01 eV too high (62%). Against 46 measured levels of main-group defects in bulk crystals, placed in the middle of such stacks' channels, HSE06 gave a value for 43, and was 0.13 eV off on average (7% of the gap). That missed our marks, but beat predicting no change between like cases. Against 24 measured levels of transition metals placed likewise, HSE06 was 0.18 eV off on average (13% of the gap). That passed our check. Against 9 measured levels in insulators, which are less surely assigned, HSE06 gave a value for 7, and was 0.54 eV off on average (8% of the insulator's calculated gap), mostly too low. That missed our marks, but beat predicting no change between like cases. Against 36 measured valence offsets at insulators, HSE06 was 0.73 eV off on average (36% of their size), mostly too low. That missed our marks, but beat predicting no change between like cases. HSE06's isotropic hyperfine couplings were a median of 22% from 9 measured ones. That missed our marks, but beat predicting no change between like cases. For HfO₂ on Ge(001), the HSE06 barrier for holes from Ge into amorphous HfO₂, as a mean over its interfaces, is 0.86 eV (32%) under the median of 6 laboratories' measurements, which span 0.6 eV. For HfO₂ on Ge(001), the HSE06 barrier for electrons from Ge into amorphous HfO₂, as a mean over its interfaces, is 1.05 eV (53%) over the median of 3 laboratories' measurements. "], "members": [{"member": "a dangling bond on Ge, backed by three Ge, at H107, 0.6 Å into the Ge from interface 2, the lower (001) face of Ge under HfO₂", "note": "At mid-gap HSE06 has the charge −1 when bare, and 0 with the passivant. The stack was built round an H atom at this site, so a larger passivant may have less room than one that was there as the insulator grew. In HSE06 the passivant isn't only a cap, as it also bonds to other atoms: in charge 0, Hf199. Such a charge's energies aren't those of one bond.", "HSE06": 4.47, "HISS": 4.73, "r²SCAN": 4.66}, {"member": "a dangling bond on Ge, backed by three Ge, at H94, 0.4 Å into the Ge from interface 1, the upper (001) face of Ge under HfO₂", "note": "At mid-gap HSE06 has the charge −1 when bare, and 0 with the passivant. The stack was built round an H atom at this site, so a larger passivant may have less room than one that was there as the insulator grew. Bare: In r²SCAN charge +1 lies 1.03 eV lower, by its relaxation alone, once the defect has moved to a site nearby, which isn't counted here. Bare: In charge −1 the atoms ended in different forms in HSE06 and r²SCAN, so part of their difference is one of structure.", "HSE06": 4.71, "r²SCAN": 4.89}, {"member": "a dangling bond on Ge, backed by two Ge and one O, at H105, 0.3 Å into the Ge from interface 2, the lower (001) face of Ge under HfO₂", "note": "At mid-gap HSE06 has the charge −1 when bare, and 0 with the passivant. The stack was built round an H atom at this site, so a larger passivant may have less room than one that was there as the insulator grew.", "HSE06": 4.04, "HISS": 4.29, "r²SCAN": 4.24}], "agreement": {"margin": 0.05, "all methods": {"on_each_member's_sign": {"agree": 3, "disagree": 0}, "on_each_pair's_order": {"agree": 3, "disagree": 0}}, "r²SCAN against HSE06": {"on_each_member's_sign": {"agree": 3, "disagree": 0}, "on_each_pair's_order": {"agree": 3, "disagree": 0}, "mean_difference": 0.19, "mean_absolute_difference_as_percent_of_the_mean_size": 4.3, "mean_absolute_difference_in_changes_between_members_as_percent_of_their_mean_size": 3.0}, "HISS against HSE06": {"on_each_member's_sign": {"agree": 2, "disagree": 0}, "on_each_pair's_order": {"agree": 1, "disagree": 0}, "mean_difference": 0.255, "mean_absolute_difference_as_percent_of_the_mean_size": 6.0, "mean_absolute_difference_in_changes_between_members_as_percent_of_their_mean_size": 2.3}}}, {"quantity": "the energy that passivation takes up, in eV, with atoms exchanged with their elements and the Fermi level at mid-gap in Ge", "methods_and_checks": ["Plane-wave PAW DFT, with waves that fade out about a cutoff of 510 eV and end at 561, the one k-point (¼, ¼, ¼) and 0.01 eV of Gaussian smearing. The meta-GGA r²SCAN and the screened hybrid HSE06 each relaxed all the atoms, at a fixed lattice. The learned potential PET-MAD proposed the forms. Each defect is in its lowest held charge, and a group such as OH is whole unless a note says otherwise. A layer's band edges are calculated apart, in the same functional on a k-mesh, and lined up by the potential at its inner atoms. They are the bulk material's, and lack a thin layer's confinement, though a monolayer's are those of the lone sheet. A crystal's have r²SCAN's shift from spin–orbit coupling, which nothing else has, and a glass's lie in the tails of its bands. Against 10 measured activation energies of H₂'s reaction with dangling bonds and of the H's loss, with zero-point terms, HSE06 was 0.35 eV off on average (16% of their size). That missed our marks, but beat predicting no change between like cases. The others' mean misses were: HISS 0.36 eV (17%), r²SCAN 0.39 eV (18%). At the Si and Ge of a channel, its barriers counted from H₂ in the gas were on average 0.33 eV too low (21%), and its energies to free an H atom 0.48 eV too high (18%). Some of the measured barriers count from H₂ dissolved in the oxide, which could move that first error by 0.1 eV (6%) either way. Those are all in Si, SiGe, SiC or SiO₂, and no other material's, passivant's or step's energy was checked. r²SCAN's anharmonic X–H stretches were on average 2.6% from 12 measured ones, some of them on free surfaces. That failed our check, as it did no better between like cases than predicting no change. Against 10 measured levels of dangling bonds at Si and SiC under SiO₂, HSE06 was 0.58 eV off on average (28% of the gap). That failed our check, as it did no better between like cases than predicting no change. On Si its +1/0 levels were on average 0.31 eV too low (28%), and its 0/−1 levels 0.13 eV too high (12%). On SiC those of a C adatom over a second-layer C, which may not be the measured centre, were 2.01 eV too high (62%). Against 46 measured levels of main-group defects in bulk crystals, placed in the middle of such stacks' channels, HSE06 gave a value for 43, and was 0.13 eV off on average (7% of the gap). That missed our marks, but beat predicting no change between like cases. Against 24 measured levels of transition metals placed likewise, HSE06 was 0.18 eV off on average (13% of the gap). That passed our check. Against 9 measured levels in insulators, which are less surely assigned, HSE06 gave a value for 7, and was 0.54 eV off on average (8% of the insulator's calculated gap), mostly too low. That missed our marks, but beat predicting no change between like cases. Against 36 measured valence offsets at insulators, HSE06 was 0.73 eV off on average (36% of their size), mostly too low. That missed our marks, but beat predicting no change between like cases. HSE06's isotropic hyperfine couplings were a median of 22% from 9 measured ones. That missed our marks, but beat predicting no change between like cases. For HfO₂ on Ge(001), the HSE06 barrier for holes from Ge into amorphous HfO₂, as a mean over its interfaces, is 0.86 eV (32%) under the median of 6 laboratories' measurements, which span 0.6 eV. For HfO₂ on Ge(001), the HSE06 barrier for electrons from Ge into amorphous HfO₂, as a mean over its interfaces, is 1.05 eV (53%) over the median of 3 laboratories' measurements. "], "members": [{"member": "a dangling bond on Ge, backed by three Ge, at H107, 0.6 Å into the Ge from interface 2, the lower (001) face of Ge under HfO₂", "note": "At mid-gap HSE06 has the charge −1 when bare, and 0 with the passivant. The stack was built round an H atom at this site, so a larger passivant may have less room than one that was there as the insulator grew. In HSE06 the passivant isn't only a cap, as it also bonds to other atoms: in charge 0, Hf199. Such a charge's energies aren't those of one bond.", "HSE06": -3.69, "HISS": -4.09, "r²SCAN": -3.8}, {"member": "a dangling bond on Ge, backed by three Ge, at H94, 0.4 Å into the Ge from interface 1, the upper (001) face of Ge under HfO₂", "note": "At mid-gap HSE06 has the charge −1 when bare, and 0 with the passivant. The stack was built round an H atom at this site, so a larger passivant may have less room than one that was there as the insulator grew. Bare: In r²SCAN charge +1 lies 1.03 eV lower, by its relaxation alone, once the defect has moved to a site nearby, which isn't counted here. Bare: In charge −1 the atoms ended in different forms in HSE06 and r²SCAN, so part of their difference is one of structure.", "HSE06": -3.93, "r²SCAN": -4.04}, {"member": "a dangling bond on Ge, backed by two Ge and one O, at H105, 0.3 Å into the Ge from interface 2, the lower (001) face of Ge under HfO₂", "note": "At mid-gap HSE06 has the charge −1 when bare, and 0 with the passivant. The stack was built round an H atom at this site, so a larger passivant may have less room than one that was there as the insulator grew.", "HSE06": -3.26, "HISS": -3.64, "r²SCAN": -3.38}], "agreement": {"margin": 0.05, "all methods": {"on_each_member's_sign": {"agree": 3, "disagree": 0}, "on_each_pair's_order": {"agree": 3, "disagree": 0}}, "r²SCAN against HSE06": {"on_each_member's_sign": {"agree": 3, "disagree": 0}, "on_each_pair's_order": {"agree": 3, "disagree": 0}, "mean_difference": -0.113, "mean_absolute_difference_as_percent_of_the_mean_size": 3.1, "mean_absolute_difference_in_changes_between_members_as_percent_of_their_mean_size": 1.5}, "HISS against HSE06": {"on_each_member's_sign": {"agree": 2, "disagree": 0}, "on_each_pair's_order": {"agree": 1, "disagree": 0}, "mean_difference": -0.39, "mean_absolute_difference_as_percent_of_the_mean_size": 11.2, "mean_absolute_difference_in_changes_between_members_as_percent_of_their_mean_size": 4.7}}}]}